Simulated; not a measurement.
{"formula": "HoPS4", "space_group": "I4_1/acd", "property": "phonon spectrum", "method": {"name": "harmonic phonons by finite displacements in r²SCAN", "program": "Our DFT code for the forces and phonopy 4.13 for the interpolation, with our own scripts for the force constants and sums", "known_error": "In our tests of r²SCAN on insulators without moments, the highest optical frequency at Γ, without any longitudinal shift, was typically 1.3% from the measured one (91 crystals) and the entropy at 298 K 1.2% (62), with nine in ten within about 6 and 4%, but one soft polar mode was 30% too low."}, "notes": ["The force constants are from frozen waves at 3 distinct wavevectors, on a superlattice that is at least 15 Å across.", "The LO–TO splitting is from Born charges and ε∞ found by perturbation theory in our DFT code with r²SCAN.", "The optical frequencies at Γ are without the shift of the longitudinal modes.", "The sums over the modes are given whether or not the crystal survives to each temperature, and leave out anharmonicity and thermal expansion.", "The sums also lack the part of the 4f electrons that are held in the core.", "An instability between the calculated wavevectors could be missed, as could a weak one to a uniform strain.", "The Debye temperature is that of a Debye spectrum with the same mean frequency, and can lie far from the usual one, which rests on the sound waves.", "The dispersion's lines are in the reciprocal axes of the conventional cell, and run from Γ up to the wave that doubles the primitive cell. A point with * is interpolated, which is least sure for the lowest branches, and can make a real mode imaginary. At ζ = 0 the longitudinal modes have their shift for that direction. Only the lowest and the highest modes are listed, and … stands for the rest.", "Wavevectors q are in the reciprocal axes of the conventional cell.", "Our tests of these vibrations against measurement had no crystal with a partly filled 4f shell in the core.", "The remaining notes are on the crystal's structure and ground state.", "A real form can lie above another if it is made at high pressure or temperature. DFT can also misrank two forms, as r²SCAN puts rutile above anatase, and hcp Co above bcc.", "Ho is calculated as trivalent, with its 4f electrons held in the core, so their moment and levels are left out. Its PAW file is pslibrary's, regenerated with an added f projector that was set by agreement with VASP.", "The gap in r²SCAN is usually too narrow, but the 4f levels that are left out, above all Pr's and Tb's, can really lie inside a wide gap, and make the real one narrower still."], "structure": {"origin_choice": 2, "cell": {"a": 10.696, "c": 19.002}, "sites": [["Ho", "8a", 0, 0.25, 0.375], ["Ho", "8b", 0, 0.25, 0.125], ["P", "16e", 0.0375, 0, 0.25], ["S", "32g", 0.066, 0.0046, 0.8397], ["S", "32g", 0.0872, 0.1136, 0.0036]], "relaxed_in": "r²SCAN", "starting_structure": "a calculated one from the Materials Project"}, "values": {"has_imaginary_modes": false, "highest_frequency_cm-1": 605, "optical_frequencies_at_gamma_cm-1": [53, 53, 54, 54, 60, 60, 61, 64, 64, 67, 67, 68, 75, 76, 79, 79, 82, 82, 83, 88, 89, 89, 93, 96, 96, 99, 100, 103, 110, 110, 111, 114, 114, 118, 118, 121, 121, 123, 124, 126, 127, 127, 131, 136, 137, 139, 139, 142, 142, 152, 154, 154, 155, 155, 160, 164, 165, 166, 166, 168, 170, 170, 170, 170, 173, 187, 187, 187, 194, 195, 195, 196, 198, 199, 200, 210, 213, 244, 244, 247, 250, 250, 253, 253, 257, 258, 258, 259, 259, 263, 272, 273, 280, 281, 284, 284, 287, 287, 290, 293, 294, 294, 296, 296, 308, 308, 313, 313, 320, 426, 426, 431, 431, 431, 434, 434, 435, 557, 560, 560, 562, 562, 567, 569, 569, 569, 570, 576, 578, 579, 579, 579, 582, 584, 586, 586, 591, 591, 597, 603, 604], "highest_longitudinal_frequency_at_gamma_cm-1": 605, "frequencies_at_zone_boundary_cm-1": {"q = (0, 0, 1)": [35, 35, 47, 47, 48, 48, 59, 59, 62, 62, 65, 65, 66, 66, 74, 74, 79, 79, 82, 82, 87, 87, 90, 90, 94, 94, 99, 99, 100, 100, 103, 103, 110, 110, 111, 111, 121, 121, 122, 122, 126, 126, 128, 128, 134, 134, 139, 139, 139, 139, 144, 144, 151, 151, 151, 151, 155, 155, 160, 160, 163, 163, 168, 168, 171, 171, 172, 172, 186, 186, 191, 191, 195, 195, 196, 196, 200, 200, 211, 211, 242, 242, 251, 251, 255, 255, 258, 258, 258, 258, 262, 262, 268, 268, 274, 274, 276, 276, 285, 285, 291, 291, 294, 294, 297, 297, 308, 308, 309, 309, 317, 317, 428, 428, 431, 431, 431, 431, 434, 434, 560, 560, 563, 563, 564, 564, 566, 566, 569, 569, 576, 576, 582, 582, 583, 583, 588, 588, 594, 594, 596, 596, 605, 605], "q = (1/2, 1/2, 0)": [43, 43, 50, 50, 56, 56, 58, 58, 60, 60, 65, 65, 67, 67, 69, 69, 74, 74, 83, 83, 86, 86, 90, 90, 94, 94, 95, 95, 101, 101, 102, 102, 104, 104, 108, 108, 119, 119, 121, 121, 124, 124, 130, 130, 137, 137, 140, 140, 144, 144, 147, 147, 149, 149, 153, 153, 157, 157, 163, 163, 167, 167, 167, 167, 168, 168, 175, 175, 177, 177, 180, 180, 201, 201, 203, 203, 204, 204, 205, 205, 249, 249, 251, 251, 254, 254, 258, 258, 259, 259, 261, 261, 265, 265, 272, 272, 278, 278, 286, 286, 287, 287, 294, 294, 302, 302, 308, 308, 312, 312, 316, 316, 429, 429, 430, 430, 432, 432, 433, 433, 560, 560, 561, 561, 567, 567, 569, 569, 574, 574, 575, 575, 580, 580, 582, 582, 590, 590, 594, 594, 596, 596, 598, 598]}, "dispersion_cm-1": {"(ζ, 0, 0)": {"ζ = 0": [0, 0, 0, 53, 53, 54, 55, 60, 60, 61, 64, 64, 67, 67, 68, 75, 76, 79, 79, 82, 83, "…", 591, 591, 593, 597, 603, 604], "ζ = 1/2*": [32, 38, 45, 51, 53, 53, 58, 60, 61, 62, 64, 64, 64, 69, 70, 71, "…", 594, 596, 597, 599, 602], "ζ = 1": [35, 35, 47, 47, 48, 48, 59, 59, 62, 62, 65, 65, 66, 66, 74, 74, 79, 79, 82, 82, 87, 87, 90, 90, 94, 94, 99, 99, 100, 100, "…", 583, 583, 588, 588, 594, 594, 596, 596, 605, 605]}, "(ζ, ζ, 0)": {"ζ = 0": [0, 0, 0, 53, 53, 54, 55, 60, 60, 61, 64, 64, 67, 67, 68, 75, 76, 79, 79, 82, 83, "…", 591, 591, 593, 597, 603, 604], "ζ = 1/4*": [22, 28, 45, 53, 54, 56, 57, 59, 60, 61, 62, 62, 65, 66, 67, "…", 593, 593, 593, 597, 601, 602], "ζ = 1/2": [43, 43, 50, 50, 56, 56, 58, 58, 60, 60, 65, 65, 67, 67, 69, 69, 74, 74, 83, 83, 86, 86, 90, 90, 94, 94, 95, 95, 101, 101, "…", 582, 582, 590, 590, 594, 594, 597, 597, 598, 598]}, "(0, 0, ζ)": {"ζ = 0": [0, 0, 0, 53, 53, 54, 54, 60, 60, 61, 64, 64, 67, 67, 68, 75, 76, 79, 79, 82, 82, 83, 88, 89, 89, "…", 591, 591, 597, 603, 604, 605], "ζ = 1/2*": [23, 23, 43, 47, 47, 57, 57, 59, 59, 61, 63, 63, 66, 66, 66, 75, 77, 80, 80, 83, 83, 88, 88, 92, "…", 594, 594, 595, 600, 604, 605], "ζ = 1": [35, 35, 47, 47, 48, 48, 59, 59, 62, 62, 65, 65, 66, 66, 74, 74, 79, 79, 82, 82, 87, 87, 90, 90, 94, 94, 99, 99, 100, 100, "…", 583, 583, 588, 588, 594, 594, 596, 596, 605, 605]}}, "density_of_states": {"bin_width_cm-1": 40, "percent_of_modes": [1, 12, 14, 14, 12, 3, 12, 10, 0, 0, 6, 0, 0, 1, 14, 1]}, "mean_frequency_cm-1": 251, "mean_frequency_by_element_cm-1": {"Ho": 91, "P": 422, "S": 248}, "debye_temperature_of_the_mean_frequency_K": 481, "widest_gap_cm-1": 122, "branch_groups": [{"branches": 80, "range_cm-1": [0, 213], "kinetic_energy_percent": {"S": 62, "Ho": 30}}, {"branches": 32, "range_cm-1": [242, 320], "kinetic_energy_percent": {"S": 90}}, {"branches": 8, "range_cm-1": [426, 435], "kinetic_energy_percent": {"S": 100}}, {"branches": 24, "range_cm-1": [557, 605], "kinetic_energy_percent": {"P": 61, "S": 39}}], "zero_point_energy_meV_per_atom": 46.6, "vibrational_free_energy_meV_per_atom": {"50 K": 46, "100 K": 43, "200 K": 27, "298 K": 2, "600 K": -115, "1000 K": -327}, "vibrational_entropy_J_per_K_mol_atoms": {"50 K": 3.2, "100 K": 9.6, "200 K": 20.5, "298 K": 28.5, "600 K": 44.5, "1000 K": 56.9}, "isochoric_heat_capacity_J_per_K_mol_atoms": {"50 K": 6.1, "100 K": 12.4, "200 K": 18.7, "298 K": 21.4, "600 K": 23.9, "1000 K": 24.6}, "isochoric_specific_heat_at_298_K_J_per_g_K": 0.396, "mean_on_site_force_constant_N_per_m": {"Ho": 101, "P": 400, "S": 156}, "rms_displacement_along_one_axis_at_298_K_Å": {"Ho": 0.098, "P": 0.091, "S": 0.11}, "rms_displacement_along_one_axis_at_0_K_Å": {"Ho": 0.037, "P": 0.046, "S": 0.055}, "rms_displacement_by_axis_at_298_K_Å": {"Ho": {"c": 0.091, "perpendicular to c": 0.101}, "P": {"c": 0.084, "perpendicular to c": 0.094}, "S": {"c": 0.106, "perpendicular to c": 0.112}}}, "ground_state": {"method": "r²SCAN", "program": "our DFT code", "energy_above_hull_meV_per_atom": 6, "magnetic_order_without_4f_moments": "none"}, "notes_on_the_results": {"notes": ["The zone's boundary is listed only where a wave doubles the cell. The softest mode there has 62% of its kinetic energy on Ho and 32% on S, and moves the atoms mostly perpendicular to c. Ho moves furthest.", "The remaining notes are on the crystal's structure and ground state.", "The crystal lies 6 meV per atom above another structure of this formula, one built by analogy with a form of LuPS₄, in space group P2_1/c."]}, "run_times": {"this_property": ["Our DFT code, r²SCAN single point (48 atoms, 16 k-points): 40 s on 4 vCPUs (Intel Xeon).", "Our DFT code, r²SCAN single point, 49 runs: from 17 s (48 atoms, 16 k-points) to 2.3 min (96 atoms, 8 k-points) on 16 vCPUs, summing to 56 min.", "Our DFT code, r²SCAN DFPT permittivity and Born charges with their ground state (48 atoms, 16 k-points, 16-point k-mesh for the field's response in a reduced basis): 9.4 min on 16 vCPUs (Intel Xeon).", "phonopy, phonon spectrum and thermal properties from given force constants (48 atoms): 16 s on 4 vCPUs (Intel Xeon).", "phonopy, phonon density of states from given force constants (48 atoms): 3 s on 4 vCPUs (Intel Xeon).", "phonopy, phonon dispersion from given force constants (48 atoms): 3 s on 4 vCPUs (Intel Xeon).", "Together these used 18 vCPU-hours."]}}